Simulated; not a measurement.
{"formula": "Mg2Mo3O8", "space_group": "P6_3mc", "property": "point defect", "of": {"defect": "Mo on Mg's site", "site": ["Mg", "2b", "1/3", "2/3", 0.4355]}, "method": {"name": "HSE06 supercell at one k-point, with the atoms held where r²SCAN left them after a search in PBEsol, and corrected for its size", "program": "VASP 6.6.1, with our DFT code for the band gap and the permittivities, and pydefect 0.10.1 for the correction", "known_error": "This sort of defect wasn't checked systematically, but donors' levels deeper than 0.1 eV were 0.3 eV from measured ones on average, and anion vacancies' 0.5 eV."}, "notes": ["Each charge's spin was chosen in PBEsol, at a k-point that splits degenerate levels, so a higher one may be the true one. Only the nearest neighbours are listed, so longer bonds may be left out.", "The remaining notes are on the crystal's structure and ground state.", "The gap in r²SCAN is typically 20 to 30% too narrow, by our tests."], "caution": "Some of these results are doubtful; see the notes after them.", "values": {"host_band_gap_eV": 2.98, "stable_charges": [3, 2, 1, 0], "further_charges_may_be_stable": true, "transition_levels": [{"charges": "+3/+2", "above_valence_band_eV": 0.07, "below_conduction_band_eV": 2.91}, {"charges": "+2/+1", "above_valence_band_eV": 0.91, "below_conduction_band_eV": 2.08}, {"charges": "+1/0", "above_valence_band_eV": 2.53, "below_conduction_band_eV": 0.45}]}, "structure": {"cell": {"a": 5.754, "c": 9.923}, "sites": [["Mg", "2b", "1/3", "2/3", 0], ["Mg", "2b", "1/3", "2/3", 0.4355], ["Mo", "6c", 0.1455, 0.8545, 0.6968], ["O", "2a", 0, 0, 0.0543], ["O", "2b", "1/3", "2/3", 0.8024], ["O", "6c", 0.1674, 0.8326, 0.3138], ["O", "6c", 0.4875, 0.5125, 0.5806]], "relaxed_in": "r²SCAN", "starting_structure": "a measured one from the Crystallography Open Database"}, "ground_state": {"method": "r²SCAN", "program": "our DFT code", "energy_above_hull_meV_per_atom": 0, "magnetic_order": "none"}, "notes_on_the_results": {"notes": ["Charges from +3 to 0 were calculated, in a supercell of 78 atoms whose images lie 9.9 Å apart. There, at one mean-value k-point, away from Γ, VASP relaxed 14 defect structures with PBEsol, and then, with r²SCAN, the best at each charge that the defect held. A relaxation stops, often at its first step in the second functional, once it is predicted to gain under 4 meV more in the first or 8 meV in the second, and that gain is counted. One that runs out of steps may have up to 50 meV left. The size correction (after Kumagai and Oba) uses a static permittivity of 6.8 to 13.8 by axis. Of two sites it is on the one that is lowest at a charge of +2, by 1.04 eV in PBEsol. Its other charges were started only there, and on another site its levels may differ.", "VASP then ran HSE06 on four of the defect's structures and on the perfect cell, with the atoms held. Those are the states that were stable in r²SCAN or might become so, and the hybrid hasn't tested any other charge. The valence-band top is the perfect cell's highest level, moved by r²SCAN's step from its k-point to the true top, and the gap of 3.0 eV is HSE06's by our DFT code.", "As the Fermi level rises through the gap, the defect's charge goes from +3 to +2, then +1, then 0. (+3/+2) lies 0.07 eV above the valence-band top and 2.91 eV below the conduction-band bottom. (+2/+1) lies 0.91 eV above the valence-band top and 2.08 eV below the conduction-band bottom. (+1/0) lies 2.53 eV above the valence-band top and 0.45 eV below the conduction-band bottom. No negative state was found to be stable in the gap.", "Counting from the valence-band top, the study from r²SCAN's energies, in the same gap, has (+3/+2) at 0.42 eV; (+2/+1) at 0.97 eV; (+1/0) at 2.32 eV.", "At a charge of +2, with two unpaired electrons and 84% of the atoms' spin on one Mo, it has 6 O at 1.99 to 2.07 Å, where Mg had 6 O at 2.05 to 2.11 Å. At a charge of +1, with three unpaired electrons and 76% of the atoms' spin on one Mo, it has 6 O at 2.02 to 2.11 Å, where Mg had 6 O at 2.05 to 2.11 Å. At a charge of +3, with one unpaired electron and 81% of the atoms' spin on one Mo, it has 6 O at 1.91 to 2.04 Å, where Mg had 6 O at 2.05 to 2.11 Å. At a charge of 0, with two unpaired electrons and 59% of the atoms' spin on one Mo, it has 6 O at 2.00 to 2.13 Å, where Mg had 6 O at 2.05 to 2.11 Å.", "At a charge of 0, HSE06 leaves a force of 1.3 eV/Å, net of any in the perfect cell, on an atom, so that state might gain up to some tenths of an eV by relaxing.", "Where Mo has a partly filled d or f shell, its levels are less sure, since its structures and spins are r²SCAN's, and a hybrid too can misplace such a shell. No run was made at a negative charge, since the search stops where PBEsol shows no level of the defect's own for more electrons, so such a state isn't ruled out. That near the valence-band top, and at so high a charge, (+3/+2) may not lie in the gap at all, given the error of the correction for the cell's size.", "In the study in r²SCAN, the last hole at a charge of +3 is bound hardly more deeply, if at all, than one that traps itself in the perfect crystal, which gains 0.61 eV with its self-interaction avoided. So it may belong or pass to the host, and that charge may not be stable. In such a compound of Mo, HSE06's gap may be too wide as well as too narrow, and the levels' depths err with it."]}, "run_times": {"this_property": ["Our DFT code, r²SCAN single point (26 atoms, 48 k-points): 14 s on 4 vCPUs (Intel Xeon).", "Our DFT code, HSE06 single point with band energies (26 atoms, 48 k-points, bands at 1 k-point): 59 s on 16 vCPUs (AMD EPYC).", "Our DFT code, r²SCAN single point with band energies (26 atoms, 75 k-points, bands at 4 k-points): 21 s on 4 vCPUs (Intel Xeon).", "Our DFT code, r²SCAN DFPT Γ-point phonons, permittivity and Born charges with their ground state (26 atoms, 75 k-points, further k-points of its own for the field's response): 3.0 min on 16 vCPUs (Intel Xeon).", "pydefect, finite-size charge corrections, 14 runs: 2 to 3 s each on 4 vCPUs, summing to 40 s.", "Its runs, timed or not, include those on the perfect crystal, and the semilocal search for the defect's structures."]}}